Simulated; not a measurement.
{"formula": "Lu2MgCrO6", "space_group": "P-1", "property": "altermagnetism and spin splitting", "method": {"name": "r²SCAN+U (U = 1 eV on Cr)", "program": "dft", "known_error": "Its classing of a given order agreed with a second analysis for all 137 antiferromagnets in our tests, so it is as sure as the calculated order and structure."}, "notes": ["These values belong to the calculated collinear order, which may well not be the real one, and another order would have others.", "In the calculated order, spins are parallel out to 5.29 Å, and opposed in all of the Cr–Cr pairs at 5.34 Å and in 2/3 at 5.39 Å. The real crystal's pattern can be another.", "The remaining notes are on the crystal's structure and ground state.", "r²SCAN+U can choose the wrong magnetic order, or give one to a crystal that really has none.", "With a U, an order of the d orbitals can distort a crystal far more than it really does."], "caution": "The crystal's structure or ground state is in some doubt; see the notes after the results.", "values": {"is_altermagnet": false, "largest_spin_moment_within_a_sphere_μB": 1.68}, "structure": {"cell": {"a": 5.295, "b": 5.295, "c": 5.344, "alpha": 91.21, "beta": 119.16, "gamma": 118.74}, "sites": [["Lu", "2i", 0.4981, 0.7163, 0.2482], ["Mg", "1a", 0, 0, 0], ["Cr", "1g", 0, 0.5, 0.5], ["O", "2i", 0.1349, 0.3251, 0.8171], ["O", "2i", 0.1424, 0.3271, 0.3287], ["O", "2i", 0.4672, 0.856, 0.7373]], "relaxed_in": "r²SCAN+U (U = 1 eV on Cr)", "starting_structure": "a calculated one from the Alexandria database"}, "ground_state": {"method": "r²SCAN+U", "program": "dft", "energy_above_hull_meV_per_atom": 89, "magnetic_order": "antiferromagnetic", "kind_of_order_is_decided_in_this_method": false}, "notes_on_the_results": {"notes": ["It isn't an altermagnet, since a translation takes one spin's atoms to the other's, which makes the two spins' bands the same at every k-point. None of the orders that were searched is one.", "The remaining notes are on the crystal's structure and ground state.", "The crystal's relaxation began in space group C2/m with 10 atoms in the primitive cell, and didn't keep that symmetry.", "The magnetic order is undecided, since the lowest states are too close to rank with confidence.", "The gap depends on the order: in r²SCAN+U and on the same k-points, another state, with a net moment of 2.0 μB per formula unit, has a gap that is 0.34 eV narrower.", "In our tests on oxides of tetravalent or pentavalent Cr, so narrow a gap in r²SCAN with a U was typically a quarter of HSE06's. So it may be several times too narrow, though the only one that we could set against measurement was too wide."]}}